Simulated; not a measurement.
{"formula": "BaF4", "space_group": "R-3m", "property": "Bader charges", "method": {"name": "r²SCAN, with Bader's analysis of the density", "program": "our DFT code", "known_error": "In our tests on over 100 crystals, our DFT code's and VASP's mean charges of an element differed by 0.01 e in the median, and by about 0.3 e at most, in perchlorates, where our DFT code's match a calculation with all the electrons."}, "notes": ["Sites are numbered by element in the order of the structure's list, and are given only where an element's atoms differ by 0.05 e or more.", "A Bader charge is not an oxidation state: in a salt it's usually smaller, and in an alloy it also counts how the atoms share the space.", "Our own script averages the atoms' charges, and gives any maximum of the density on a bond between two like atoms of a non-metal or metalloid to those atoms.", "The remaining notes are on the crystal's structure and ground state.", "The gap of a halide in r²SCAN is typically 25 to 35% too narrow, by our tests."], "caution": "The crystal's structure or ground state is in some doubt; see the notes after the results.", "structure": {"cell": {"a": 4.695, "c": 11.038}, "sites": [["Ba", "3a", 0, 0, 0], ["F", "6c", 0, 0, 0.2424], ["F", "6c", 0, 0, 0.4274]], "relaxed_in": "r²SCAN", "starting_structure": "a calculated one from the Alexandria database"}, "values": {"mean_charges_e": {"Ba": 1.77, "F": -0.44}, "charges_of_unlike_sites_e": {"F1": -0.68, "F2": -0.2}, "mean_basin_volumes_Å3": {"Ba": 22.3, "F": 12.0}}, "ground_state": {"method": "r²SCAN", "program": "our DFT code", "energy_above_hull_meV_per_atom": 12, "magnetic_order": "none"}, "notes_on_the_results": {"notes": ["The remaining notes are on the crystal's structure and ground state.", "The crystal's relaxation moved far from the starting structure."]}, "run_times": {"this_property": ["Our DFT code, r²SCAN single point with Bader charges (5 atoms, 8×8×8 k-mesh): 7 s on 4 vCPUs (Intel Xeon)."]}}